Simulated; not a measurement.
{"formula": "CaY5", "space_group": "Amm2", "property": "Bader charges", "method": {"name": "r²SCAN, with Bader's analysis of the density", "program": "our DFT code", "known_error": "In our tests on over 100 crystals, our DFT code's and VASP's mean charges of an element differed by 0.01 e in the median, and by about 0.3 e at most, in perchlorates, where our DFT code's match a calculation with all the electrons."}, "notes": ["Sites are numbered by element in the order of the structure's list, and are given only where an element's atoms differ by 0.05 e or more.", "A Bader charge is not an oxidation state: in a salt it's usually smaller, and in an alloy it also counts how the atoms share the space.", "Our own script averages the atoms' charges, and gives any maximum of the density on a bond between two like atoms of a non-metal or metalloid to those atoms.", "Electrons between the atoms, as in an electride, count as an atom's unless the density has a maximum there.", "The remaining notes are on the crystal's structure and ground state.", "r²SCAN can give a metal moments that are too large, or that the real one lacks, and can choose the wrong order."], "caution": "The crystal's structure or ground state is in some doubt; see the notes after the results.", "structure": {"cell": {"a": 5.916, "b": 3.658, "c": 19.131}, "sites": [["Ca", "2a", 0, 0, 0], ["Y", "2a", 0, 0, 0.3308], ["Y", "2a", 0, 0, 0.6684], ["Y", "2b", 0.5, 0, 0.112], ["Y", "2b", 0.5, 0, 0.4411], ["Y", "2b", 0.5, 0, 0.7769]], "relaxed_in": "r²SCAN", "starting_structure": "a calculated one from the Alexandria database"}, "values": {"mean_charges_e": {"Ca": 1.06, "Y": -0.2}, "charges_of_unlike_sites_e": {"Y1": -0.09, "Y2": -0.4, "Y3": -0.16, "Y4": -0.42, "Y5": 0.08}, "mean_basin_volumes_Å3": {"Ca": 18.6, "Y": 37.5}, "electrons_outside_the_atoms_per_formula_unit": 0.07}, "ground_state": {"method": "r²SCAN", "program": "our DFT code", "energy_above_hull_meV_per_atom": 44, "magnetic_order": "antiferromagnetic", "kind_of_order_is_decided_in_this_method": false}, "notes_on_the_results": {"notes": ["The density has maxima away from the nuclei, whose 0.07 electrons per formula unit belong to no atom.", "The remaining notes are on the crystal's structure and ground state.", "The magnetic order is undecided, since the lowest states are too close to rank with confidence.", "In its magnetic order, a distortion shifts atoms by up to 0.02 Å, which is averaged out in the structure that is given."]}, "run_times": {"this_property": ["Our DFT code, r²SCAN single point with Bader charges (12 atoms, 240 k-points, spin-polarised): 92 s on 16 vCPUs (AMD EPYC)."]}}